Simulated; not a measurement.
{"formula": "K3Au3As2", "space_group": "R-3m", "property": "refractive index and optical absorption", "method": {"name": "r²SCAN+rVV10 by independent particles, moved to HSE06's gap, without excitons, local fields, phonons or spin–orbit coupling", "program": "dft", "known_error": "In our tests on 54 crystals with direct gaps over 1.2 eV, it missed the refractive index measured below the gap by 3% on average, while Abbe numbers were about a quarter too high, and absorption near the edge was often only half the measured."}, "notes": ["If p, d or f levels of Au form a band edge, spin–orbit coupling mixes them, which can shrink the spread between polarisations.", "The onsets share the error of HSE06's gap. In our tests on 150 semiconductors to which it gave 1 to 4 eV, HSE06 missed the measured gap by 0.3 eV on average, and was up to about 1 eV too narrow in ionic ones.", "Coordinates of k are in the reciprocal axes of the conventional cell.", "The remaining notes are on the crystal's structure and ground state.", "With spin–orbit coupling a gap in r²SCAN+rVV10 is usually too narrow, so it needn't be nearer the real one than the gap without."], "caution": "Some of these results are doubtful; see the notes after them.", "values": {"refractive_index_at_long_wavelengths": 3.04, "electronic_permittivity": 9.24, "refractive_index_at_589_nm": 4.02, "refractive_index_at_589_nm_by_polarisation": {"across c": 4.34, "along c": 3.36}, "birefringence_at_long_wavelengths": 0.329, "birefringence_at_589_nm": 0.978, "abbe_number": null, "onset_of_direct_absorption_at_1_per_μm_eV": 1.41, "onset_above_band_gap_eV": 0.01, "onset_of_direct_absorption_at_10_per_μm_eV": 1.97, "direct_absorption_at_589_nm_per_μm": 15, "efficiency_of_an_ideal_solar_cell_0.5_μm_thick_by_direct_absorption_percent": 32.6}, "structure": {"cell": {"a": 6.05, "c": 20.251}, "sites": [["K", "3a", 0, 0, 0], ["K", "6c", 0, 0, 0.4154], ["Au", "9d", 0.5, 0, 0.5], ["As", "6c", 0, 0, 0.2559]], "relaxed_in": "r²SCAN+rVV10", "starting_structure": "a calculated one, made by putting other elements into a structure from the Materials Project or the Crystallography Open Database and relaxing it with the learned potential PET-OMat"}, "ground_state": {"method": "r²SCAN+rVV10", "program": "dft", "energy_above_hull_meV_per_atom": 0, "magnetic_order": "none"}, "notes_on_the_results": {"notes": ["Every transition is moved up by 0.32 eV, which makes the least direct gap 1.39 eV, as in HSE06. That is also its band gap.", "The transition across r²SCAN+rVV10's least direct gap, at the zone-boundary point k = (0, 0, 1.5), is allowed: its Kane energy 2|p|²/m is 4.02 eV, as a mean over polarisations (6.0 across c and 0.00 along c). That is summed over the 2 transitions within about 0.03 eV of the lowest.", "Some polarisation reaches 1 per μm at 1.40 eV, and at 2.33 eV all of them do, a spread of 0.93 eV. By axis, it is first reached at 1.40 eV across c and 2.33 eV along c.", "Up to 8 eV, the mean ε₂, smoothed by 0.1 eV, has peaks of 14 at 2.8 eV and 11 at 3.9 eV.", "Light of 589 nm lies above the direct gap, so the index there is the real part of a complex one, which we haven't tested and which can change fast with the wavelength. The mean index doesn't rise from 656 nm to 486, where it is 3.70 and 3.63, so it has no Abbe number.", "Sunlight (AM1.5G) offers 33.2 mA/cm² above the band gap of 1.39 eV, of which a film 500 nm thick on a mirror, with no reflection at its front, absorbs 32.4. With only the radiative loss of a perfect absorber with that gap, a film's efficiency would be 32.6%.", "Spin–orbit coupling, which is left out, narrows the least direct gap by 0.26 eV, and may move the onsets by as much.", "The remaining notes are on the crystal's structure and ground state.", "At its size, the gap in r²SCAN+rVV10 is typically 20 to 40% too narrow, by our tests, and can be under half the real one."]}, "run_times": {"this_property": ["HSE06 single point with band energies (8 atoms, 108 k-points, bands at 3 k-points): 30 s on 16 vCPUs (AMD EPYC).", "r²SCAN+rVV10 single point with independent-particle optics (8 atoms, 108 k-points, 96 bands, k·p interpolation between the k-points): 39 s on 4 vCPUs (AMD EPYC).", "r²SCAN+rVV10 single point with independent-particle optics (8 atoms, 108 k-points, 1 k-point for the optics, 13 empty bands): 16 s on 4 vCPUs (AMD EPYC).", "Together these used 12 vCPU-minutes."]}}